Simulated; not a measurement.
{"formula": "RbCaF3", "space_group": "Pm-3m", "property": "relaxed structure and ground state", "method": {"name": "r²SCAN", "program": "dft", "in_general": "The crystal is relaxed with density functional theory in a plane-wave PAW code, using r²SCAN, a meta-GGA functional, with spin. DFT starts from a learned potential's guess (PET-MAD or PET-OMat) where that lies near the starting structure, and from the starting structure too where the guess goes far. A few collinear magnetic orders are tried wherever a moment survives, and the relaxation keeps the starting symmetry unless such an order lowers it. All this is at 0 K, for perfectly ordered crystals, without zero-point energy, spin–orbit coupling, a Hubbard U or long-range dispersion forces."}, "structure": {"cell": {"a": 4.45}, "sites": [["Rb", "1a", 0, 0, 0], ["Ca", "1b", 0.5, 0.5, 0.5], ["F", "3c", 0, 0.5, 0.5]], "relaxed_in": "r²SCAN", "starting_structure": "a measured one from the Crystallography Open Database", "before_relaxation": {"space_group": "Pm-3m", "cell": {"a": 4.445}, "sites": [["Rb", "1a", 0, 0, 0], ["Ca", "1b", 0.5, 0.5, 0.5], ["F", "3c", 0, 0.5, 0.5]]}}, "values": {"volume_Å3_per_atom": 17.62, "density_g_per_cm3": 3.44, "formation_energy_eV_per_atom": -3.72, "cohesive_energy_eV_per_atom": 4.81, "band_gap_eV": 7.44, "least_direct_gap_eV": 7.56, "magnetic_order": "none"}, "measured": ["Measured at an unlisted temperature: a = 4.445 Å (Journal of Physics C 14, 1713, 1981; COD 1530112). The relaxed volume is 0.3% larger."], "notes_on_the_results": {"notes": ["Relaxed RbCaF₃: space group Pm-3m, 5 atoms in the primitive cell, 17.62 Å³ per atom, 3.44 g/cm³", "Neighbours: Rb has 12 F at 3.15 Å [RbF₁₂ cuboctahedron]. Ca has 6 F at 2.22 Å [CaF₆ octahedron]. F has 2 Ca at 2.22 Å (180° apart) and 4 Rb at 3.15 Å. The shortest Rb–Ca distance is 3.85 Å.", "Formation energy: −3.720 eV per atom, from bcc Rb (space group Im-3m), fcc Ca (space group Fm-3m) and F₂ molecules.", "Magnetism: no moments survive from a start with parallel spins.", "Band gap (r²SCAN): 7.44 eV, indirect, from R to Γ. The least direct gap is 7.56 eV, at Γ."]}, "run_times": {"this_calculation": ["r²SCAN single point, 2 runs (5 atoms): 5 s (5×5×5 k-mesh, spin-polarised) and 5 s (500 k-points) on 4 vCPUs (AMD EPYC).", "r²SCAN relaxation (5 atoms, 5×5×5 k-mesh, 4 steps): 5 s on 4 vCPUs (AMD EPYC).", "r²SCAN single point with band energies, 2 runs (5 atoms, 5×5×5 k-mesh): 4 s (bands at 16 k-points) and 5 s (bands at 52 k-points) on 4 vCPUs (AMD EPYC).", "Together these used 96 vCPU-seconds."]}}